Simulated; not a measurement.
{"formula": "CuHg2GaS4", "space_group": "I-4", "property": "point defect", "of": {"defect": "Si on Ga's site"}, "method": {"name": "r²SCAN supercell at one k-point, searched from several starting structures in PBEsol, corrected for its size, and set against HSE06's band edges", "program": "VASP 6.6.1, with our DFT code for the band edges and the permittivity, and pydefect 0.10.1 for the correction", "known_error": "Twenty donors' levels were 0.15 eV from measured ones on average, but the seven deeper than 0.1 eV were 0.4 off and the worst 1.4; formation energies were 0.5 eV off for Schottky and Frenkel pairs, nearly all in halides, and a like calculation of neutral oxygen vacancies was 0.8 eV off."}, "notes": ["Charges from +1 to −1 were calculated, in a supercell of 48 atoms whose images lie 10.5 Å apart. There, at one mean-value k-point, away from Γ, VASP relaxed eight defect structures with PBEsol, and then, with r²SCAN, the best at each charge that the defect held. A relaxation stops, often at its first step in the second functional, once it is predicted to gain under 4 meV more in the first or 8 meV in the second, and that gain is counted. One that runs out of steps may have up to 50 meV left. The size correction (after Kumagai and Oba) uses a static permittivity of 16 to 21 by axis, from our DFT code's perturbation theory with r²SCAN. That functional gives this crystal a direct gap of only 0.18 eV, so the permittivity is a rough one, from a coarse k-mesh that avoids the points of high symmetry.", "The remaining notes are on the crystal's structure and ground state.", "r²SCAN puts Cu's and Ag's filled d levels too high, so such a compound's gap is typically 0.6 to 1.1 eV too narrow, and can close."], "caution": "Some of these results are doubtful; see the notes after them.", "structure": {"cell": {"a": 5.661, "c": 10.972}, "sites": [["Cu", "2a", 0, 0, 0], ["Hg", "2b", 0, 0, 0.5], ["Hg", "2c", 0, 0.5, 0.25], ["Ga", "2d", 0, 0.5, 0.75], ["S", "8g", 0.2075, 0.2506, 0.8758]], "relaxed_in": "r²SCAN", "starting_structure": "a calculated one from the Alexandria database"}, "values": {"host_band_gap_eV": 0.98, "stable_charges": [1, 0], "transition_levels": [{"charges": "+1/0", "above_valence_band_eV": 0.97, "below_conduction_band_eV": 0.0, "kind": "shallow donor"}], "formation_energy_with_fermi_level_at_valence_band_top_eV": {"+1": -0.62, "0": 0.36}, "formation_energy_with_fermi_level_in_mid_gap_eV": -0.13, "growth_for_these_energies": {"favours_the_defect": "most", "chemical_potentials_from_elements_at_0_K_eV": {"Si": -1.32, "Ga": -1.53}, "in_equilibrium_with": ["the phases into which the crystal would decompose, in its place", "elemental Hg", "solid HgS from the Materials Project", "solid SiS₂ from the Materials Project", "solid Cu₂HgSiS₄ from the Materials Project"]}}, "ground_state": {"method": "r²SCAN", "program": "our DFT code", "energy_above_hull_meV_per_atom": 17, "magnetic_order": "none"}, "notes_on_the_results": {"notes": ["Aligned by the mean electrostatic potential, HSE06's valence-band top lies 0.58 eV below r²SCAN's, and its conduction-band bottom 0.21 eV above r²SCAN's, whose gap is 0.19 eV with the supercell's settings. These values leave out spin–orbit coupling, which narrows the ground state's gap by 0.04 eV. Unless it is said below, a deep level stays put while those edges move, so its depth changes by that edge's shift.", "The level (+1/0) is shallow: no deeper state of its electron was found by a search that began in PBEsol, and a hydrogen-like model with a calculated band mass of 0.088 free-electron masses binds it by under 0.01 eV.", "At a charge of +1, it has 4 S at 2.15 Å, where Ga had 4 S at 2.30 Å.", "These energies put the crystal 17 meV per atom above its competing phases of other formulas, which is within the functional's error, so it is taken as level with them, which narrows the chemical potentials' range or fixes them.", "At a charge of −1 the extra electrons spread widely from each of the search's usual starting structures that settled in PBEsol, whose conduction band lies too low. So three distorted starting structures were relaxed again at a k-point where that band lies 0.60 eV higher. The lowest structure that kept those electrons localised was relaxed in r²SCAN at the usual k-point, and kept them there too.", "With the Fermi level at the valence-band top, the formation energy is 3.13 eV at a charge of −1. By these runs that charge is never stable, and in a larger cell the defect may not keep it.", "With the Fermi level less than 0.62 eV above the valence-band top its energy is below zero, so it would form until it had pushed the Fermi level back.", "With so narrow a gap in r²SCAN the bands are far from parabolic, so the band mass is rough, and so is a shallow level's depth. Only the nearest neighbours are listed, so longer bonds may be left out."]}, "run_times": {"this_property": ["Our DFT code, r²SCAN single point (8 atoms, 4×4×4 k-mesh): 7 s on 4 vCPUs (AMD EPYC).", "Our DFT code, HSE06 single point, 2 runs (8 atoms, 5×5×5 k-mesh): 52 to 75 s each on 16 vCPUs (AMD EPYC).", "Our DFT code, HSE06 single point with band energies (8 atoms, 5×5×5 k-mesh, bands at 3 k-points): 89 s on 16 vCPUs (AMD EPYC).", "Our DFT code, r²SCAN single point with band energies (8 atoms, 5×5×5 k-mesh, bands at 4 k-points): 8 s on 4 vCPUs (AMD EPYC).", "Our DFT code, r²SCAN DFPT permittivity and Born charges with their ground state (8 atoms, 4×4×4 k-mesh): 1.9 min on 16 vCPUs (AMD EPYC).", "Our DFT code, r²SCAN DFPT Γ-point phonons with their ground state (8 atoms, 4×4×4 k-mesh): 7.2 min on 16 vCPUs (AMD EPYC).", "pydefect, finite-size charge corrections, 8 runs: 2 to 4 s each on 4 vCPUs, summing to 21 s.", "Its runs, timed or not, include those on the perfect crystal, and any on an element, but not those behind its hull of competing phases."]}}